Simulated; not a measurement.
{"formula": "Cu10Te4S13", "space_group": "Cm", "property": "point defect", "of": {"defect": "interstitial S"}, "method": {"name": "DD-RSH-CAM supercell at one k-point, with the atoms held where r²SCAN left them after a search in PBEsol, and corrected for its size", "program": "VASP 6.6.1, with our DFT code for the band gap and the permittivities, and pydefect 0.10.1 for the correction"}, "notes": ["Charges from +2 to −2 were calculated, in a supercell of 54 atoms whose images lie 10.1 Å apart. There, at one mean-value k-point, away from Γ, VASP relaxed 17 defect structures with PBEsol, and then, with r²SCAN, the best at each charge that the defect held. A relaxation stops, often at its first step in the second functional, once it is predicted to gain under 4 meV more in the first or 8 meV in the second, and that gain is counted. One that runs out of steps may have up to 50 meV left. The size correction (after Kumagai and Oba) uses a static permittivity of 12.5 to 13.7 by axis.", "Each charge's spin was chosen at a k-point that splits degenerate levels, and in PBEsol unless another came close there, so a higher one may be the true one. Only its likeliest places were calculated, so a lower one may have been missed. Only the nearest neighbours are listed, so longer bonds may be left out.", "The remaining notes are on the crystal's structure and ground state.", "r²SCAN puts Cu's and Ag's filled d levels too high, so such a compound's gap is typically 0.6 to 1.1 eV too narrow, and can close."], "caution": "Some of these results are doubtful; see the notes after them.", "structure": {"cell": {"a": 10.142, "b": 14.619, "c": 8.914, "beta": 124.49}, "sites": [["Cu", "2a", 0, 0, 0], ["Cu", "2a", 0.4311, 0, 0.9897], ["Cu", "4b", 0.0952, 0.3742, 0.7456], ["Cu", "4b", 0.2147, 0.2545, 0.4976], ["Cu", "4b", 0.3305, 0.1098, 0.2265], ["Cu", "4b", 0.3356, 0.3747, 0.2451], ["Te", "2a", 0.2112, 0, 0.5283], ["Te", "2a", 0.6991, 0, 0.4696], ["Te", "4b", 0.4698, 0.2646, 0.9831], ["S", "2a", 0.2286, 0, 0.02], ["S", "2a", 0.7419, 0, 0.7711], ["S", "2a", 0.9631, 0, 0.2229], ["S", "4b", 0.0781, 0.3867, 0.9921], ["S", "4b", 0.1995, 0.2363, 0.7438], ["S", "4b", 0.3419, 0.1263, 0.4807], ["S", "4b", 0.3693, 0.3747, 0.5203], ["S", "4b", 0.453, 0.2401, 0.2453]], "relaxed_in": "r²SCAN", "starting_structure": "a calculated one from the Open Quantum Materials Database"}, "values": {"host_band_gap_eV": 1.48, "stable_charges": null, "transition_levels": [{"charges": "+1/0", "above_valence_band_eV": null, "below_conduction_band_eV": null}]}, "ground_state": {"method": "r²SCAN", "program": "our DFT code", "energy_above_hull_meV_per_atom": 19, "magnetic_order": "none"}, "notes_on_the_results": {"notes": ["VASP then ran DD-RSH-CAM on five of the defect's structures and on the perfect cell, with the atoms held. Those are the states that were stable in r²SCAN or might become so, and the hybrid hasn't tested any other charge. The valence-band top is the perfect cell's highest level, moved by r²SCAN's step from its k-point to the true top, and the gap of 1.5 eV is DD-RSH-CAM's by our DFT code. These values leave out spin–orbit coupling, which narrows the ground state's gap by 0.02 eV. DD-RSH-CAM's share of exact exchange falls from 100% at short range to 8% at long range, which is the inverse of the crystal's electronic permittivity, and is half way between at 0.4 Å. In our tests DD-RSH-CAM gives Cu₂O its measured gap, but makes those of CuCl, CuBr and CuI 0.5 to 0.8 eV too wide.", "The study in r²SCAN has these doubts. At a charge of 0 the search missed a lower structure, that of the next charge, so its energy and levels aren't settled. That charge may be the lowest in mid-gap, so the energy there isn't settled. The hybrid ran only on its structures, so a level beside a charge of 0 isn't settled here either.", "As the Fermi level rises through the gap, the defect's charge seems to go from +1 to 0. (+1/0) isn't settled, and came out 0.88 eV above the valence-band top and 0.60 eV below the conduction-band bottom. No negative state was found to be stable in the gap (though the crossing (0/−2) lies only 0.15 eV inside the conduction band).", "Counting from the valence-band top, the study from r²SCAN's energies, in HSE06's gap of 1.2 eV, has (+2/+1) at 0.04 eV; (+1/0) at 0.30 eV; (0/−2) at 1.21 eV. That puts (+2/+1) 1.21 eV, (+1/0) 0.94 eV and (0/−2) 0.04 eV below HSE06's conduction-band bottom. Not all of that study's levels are settled.", "At a charge of 0, it has 1 S at 1.97 Å and 1 Cu at 2.24 Å, and one S atom has moved 0.7 Å away from it. At a charge of +1, with one unpaired electron and 72% of the atoms' spin on one Cu, it has 1 S at 2.00 Å and 1 Cu at 2.37 Å.", "At a charge of −2, DD-RSH-CAM leaves a force of 1.3 eV/Å, net of any in the perfect cell, on an atom of a localised state that misses being stable by 0.30 eV, so that state might gain up to some tenths of an eV by relaxing."], "on_the_method": {"known_error": "This sort of defect wasn't checked systematically, but donors' levels deeper than 0.1 eV were 0.4 eV from measured ones on average, and anion vacancies' 0.2 eV."}}, "run_times": {"this_property": ["Our DFT code, r²SCAN DFPT permittivity and Born charges with their ground state (27 atoms, 45 k-points, 135-point k-mesh for the density and further k-points of its own for the field's response): 7.8 min on 16 vCPUs (AMD EPYC).", "Our DFT code, RPA@r²SCAN dielectric matrix at one q-point with its ground state (27 atoms, 1 k-point, 2,272 empty bands, 100 eV screening cutoff): 2.4 min on 16 vCPUs (Intel Xeon).", "Our DFT code, DD-RSH-CAM single point (27 atoms, 3×3×3 k-mesh): 7.6 min on 32 vCPUs (Intel Xeon).", "Our DFT code, DD-RSH-CAM's screened stand-in single point with band energies (27 atoms, 3×3×3 k-mesh, bands at 5 k-points): 7.3 min on 32 vCPUs (Intel Xeon).", "Our DFT code, HSE06 single point with band energies (27 atoms, 3×3×3 k-mesh, bands at 5 k-points): 6.3 min on 32 vCPUs (AMD EPYC).", "Our DFT code, r²SCAN single point with band energies (27 atoms, 32 k-points, bands at 4 k-points): 13 s on 16 vCPUs (AMD EPYC).", "Our DFT code, r²SCAN DFPT Γ-point phonons, permittivity and Born charges with their ground state (27 atoms, 45 k-points, 135-point k-mesh for the density and further k-points of its own for the field's response): 14 min on 16 vCPUs (AMD EPYC).", "pydefect, finite-size charge corrections, 19 runs: 2 to 4 s each on 4 vCPUs (AMD EPYC), summing to 43 s.", "Its runs, timed or not, include those on the perfect crystal, and the semilocal search for the defect's structures."]}}